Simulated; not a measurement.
{"formula": "LuGe2", "space_group": "Cmcm", "property": "relaxed structure and formation energy", "method": {"name": "r²SCAN", "program": "dft", "known_error": "On alloys and other crystals with few anions or none in our tests, it missed measured formation enthalpies by 0.05 eV per atom and volumes by 1.5% on average. Its competing phases and elements may have used one too. Put on one zero, their energies agreed within 0.13 meV per atom in nine of ten, but about one magnetic run in fifty ended in another state."}, "notes": ["A learned potential took the relaxation's first steps, and DFT finished it. No distortion of lower symmetry was looked for, except any that an order of spins or orbitals brings, so the crystal may be unstable against one.", "The hull is built from a list of measured and predicted phases of these elements, in the same method. Most of those were relaxed by a learned potential and then loosely by DFT, which in a few left the potential's cell as it was.", "The states at the Fermi level are averaged over about 0.1 eV.", "A label such as Ge1 counts that element's sites, in the structure's order.", "The formation energy is relative to hcp Lu (ferromagnetic in r²SCAN, unlike the real metal; the moments lower it by about 25 meV per atom) and diamond Ge.", "Our list of phases has no other structure of this formula, so none was compared."], "values": {"formation_energy_eV_per_atom": -0.586, "energy_above_hull_meV_per_atom": 8, "cohesive_energy_eV_per_atom": 4.62, "band_gap_eV": 0.0, "states_at_fermi_level_per_eV_per_atom": 0.37, "unenhanced_sommerfeld_coefficient_mJ_per_K2_per_mol_of_atoms": 0.88, "density_g_per_cm3": 8.88, "volume_Å3_per_atom": 19.96, "magnetic_order": "none", "dimensions_of_bonding": 3, "is_polar": false, "nearest_neighbours_Å": {"Ge–Ge": 2.53, "Lu–Ge": 2.88}, "neighbours": {"Lu": "10 Ge at 2.88 to 3.17 Å", "Ge1": "2 Ge at 2.53 Å (99° apart) and 6 Lu (4 at 2.88 and 2 at 3.17 Å)", "Ge2": "4 Ge at 2.76 Å and 4 Lu (2 at 2.99 and 2 at 3.03 Å)"}, "shortest_distances_of_other_pairs_Å": {"Lu–Lu": 3.83}, "lowest_mixture_of_other_formulas": [{"formula": "Lu3Ge4", "space_group": "Cmcm", "share_of_atoms": 0.778, "formation_energy_eV_per_atom": -0.763, "structure_is_from": "the Materials Project"}, {"formula": "Ge", "share_of_atoms": 0.222}], "energy_above_that_mixture_meV_per_atom": 8}, "measured": ["Measured: band gap 0 eV (ZrSi2 type, a metal, no gap)."], "structure": {"cell": {"a": 3.946, "b": 15.798, "c": 3.842}, "sites": [["Lu", "4c", 0, 0.1048, 0.25], ["Ge", "4c", 0, 0.4479, 0.25], ["Ge", "4c", 0, 0.7468, 0.25]], "relaxed_in": "r²SCAN", "before_relaxation": {"source": "a calculated one from the Materials Project", "space_group": "Cmcm", "cell": {"a": 3.925, "b": 15.94, "c": 3.838}, "sites": [["Lu", "4c", 0, 0.1056, 0.25], ["Ge", "4c", 0, 0.4488, 0.25], ["Ge", "4c", 0, 0.7449, 0.25]]}}, "notes_on_the_results": {"notes": ["The relaxed crystal is itself among the listed phases, one from the Materials Project, and the Materials Project or the COD lists a sample in its space group.", "No lower state came from starting with parallel spins."]}, "run_times": {"relaxation_and_ground_state": ["r²SCAN single point, 4 runs (6 atoms): from 6 s (80 k-points, spin-polarised) to 30 s (800 k-points) on 4 vCPUs, summing to 61 s.", "r²SCAN single point (6 atoms, 270 k-points, spin-polarised, light settings): 11 s on 16 vCPUs (Intel Xeon).", "r²SCAN relaxation (6 atoms, 320 k-points, 5 steps): 10 s on 4 vCPUs (AMD EPYC 9R45).", "r²SCAN relaxation (6 atoms, 800 k-points, 5 steps): 3 s on one H100 GPU.", "r²SCAN single point with band energies (6 atoms, 384 k-points, bands at 302 k-points): 7 s on 16 vCPUs (Intel Xeon 6975P-C).", "Together these used 9.5 vCPU-minutes and 3 s of an H100."]}}